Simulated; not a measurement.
{"formula": "Na2O2", "space_group": "P-62m", "property": "lattice thermal conductivity", "of": {"temperature_K": 600}, "method": {"name": "the phonons' Boltzmann equation with three-phonon, four-phonon and isotope scattering, and wave-like tunnelling between branches, on forces from r²SCAN", "program": "The DFT code, phono3py 4.13 and FourPhonon 1.3, with our own scripts for the force constants", "known_error": "In our tests near 300 K, some in PBEsol, crystals that were too anharmonic for this method or had imaginary modes came out at 0.3 to 4 times the measured value."}, "notes": ["An element's sites are numbered in the order in which the structure lists them.", "Wavevectors q are in the reciprocal axes of the conventional cell.", "The remaining notes are on the crystal's structure and ground state.", "The gap in r²SCAN is typically 20 to 30% too narrow, by our tests."], "caution": "Some of these results are doubtful; see the notes after them.", "structure": {"cell": {"a": 6.156, "c": 4.435}, "sites": [["Na", "3f", 0.2999, 0, 0], ["Na", "3g", 0.6343, 0, 0.5], ["O", "2e", 0, 0, 0.3289], ["O", "4h", "1/3", "2/3", 0.1732]], "relaxed_in": "r²SCAN", "starting_structure": "a measured one from the Crystallography Open Database"}, "values": {"conductivity_W_per_m_K": null}, "ground_state": {"method": "r²SCAN", "program": "dft", "energy_above_hull_meV_per_atom": 0, "magnetic_order": "none"}, "notes_on_the_results": {"notes": ["The conductivity isn't settled, since in displacements as large as thermal motion's at 600 K the cubic forces are 40.5% of the harmonic ones, and we trust force constants of the lattice at rest only up to 30%. The fitted force constants give no imaginary phonon.", "Its phonons' widths are on average 8.4% of their frequencies, where we trust this perturbation theory only up to 8%. Without four-phonon scattering, whose calculated rates are unsure once they are so high, the mean width would be 4.2%. The solution itself came to 2.50 W/(m K), as a mean over directions. That and the figures below may be far off, and count as no values. In our tests, crystals that were too anharmonic mostly came out at 0.4 to 0.9 times their measured conductivities, but CuI at 4 times. The force constants were fitted to the forces in 90 randomly displaced supercells, with Born charges found by perturbation theory with r²SCAN.", "By direction, the solution came to 2.53 W/(m K) in the plane of a and b, and 2.44 along c.", "The heat capacity is 3.24 MJ/(m³ K). In displacements as large as classical thermal motion's, the cubic forces are 41% of the harmonic ones. The strongest bonds set that figure, which says little of a loosely held atom. Over all the modes, most of which carry little heat, the phonons' widths are on average 8.4% of their frequencies, and would be 4.2% without four-phonon scattering. Four-phonon collisions make 21% of the scattering of those that carry the heat.", "Half of the heat is carried by phonons below 92 cm⁻¹, and nine tenths below 238, in a spectrum that reaches 862 and whose widest gap runs from 435 to 805. Half is carried by free paths of over 4.5 nm, in modes that hold 1.4% of the heat capacity. Half is carried by phonons that are faster than 3.4 km/s, and half by those that live longer than 1.2 ps. These medians follow whichever modes still carry the heat, so more scattering can raise them.", "By frequency, in steps of 50 cm⁻¹ from zero, the shares of the heat are 25, 28, 21, 10, 7 and 5%, with 3% above 300. By branch, counted from the lowest at each wavevector, the first 6 carry 13, 32, 25, 3, 2 and 2%, and the other 30 together 22%.", "These are the 8 modes with the largest shares of the heat on this mesh of 891 wavevectors, each with its number of equivalent wavevectors, its frequency, speed and lifetime, and their joint share: branch 2 at q = (1/9, 0, 1/11), ×12, 39 cm⁻¹, 3.9 km/s, 15 ps, 7.7%; branch 3 at q = (1/9, 0, 0), ×6, 44 cm⁻¹, 6.3 km/s, 7.5 ps, 5.6%; branch 2 at q = (1/9, 0, 0), ×6, 26 cm⁻¹, 3.7 km/s, 16 ps, 4.1%; branch 3 at q = (0, 0, 1/11), ×2, 45 cm⁻¹, 6.5 km/s, 8.8 ps, 2.6%; branch 3 at q = (1/9, 0, 1/11), ×12, 59 cm⁻¹, 6.0 km/s, 1.9 ps, 2.2%; branch 3 at q = (1/9, 1/9, 0), ×6, 76 cm⁻¹, 6.2 km/s, 2.8 ps, 1.5%; branch 1 at q = (1/9, 0, 1/11), ×12, 34 cm⁻¹, 3.5 km/s, 3.4 ps, 1.4%; branch 3 at q = (2/9, 1/9, 1/11), ×24, 118 cm⁻¹, 5.4 km/s, 0.98 ps, 1.4%. The modes nearest Γ also stand for the longer waves that the mesh misses, so their shares, and those of the lowest frequencies, depend on the mesh. The four-phonon rates are sampled at random, so the lifetime and share of a mode that is scattered mostly that way can be far off.", "It would be 28% higher without four-phonon scattering, the same with one isotope of each element, and the same by relaxation times. Tunnelling between modes gives 28% of it, or 0.70 W/(m K), which is left out of the shares of the heat above. Our own correction for the longest sound waves, which phono3py's mesh samples poorly, gives 8% of the conductivity. In grains of 100 nm, whose walls scatter every phonon, it is 2.27 W/(m K), or 91% as much. That includes 0.70 W/(m K) of tunnelling, which was calculated again with the walls' scattering added to the modes' widths. Of the heat in those grains, tunnelling aside, half is carried below 102 cm⁻¹ and nine tenths below 249, and the lowest three branches carry 67%. With tunnelling, the conductivity within such a grain is 2.29 W/(m K) along a, 2.29 along b and 2.23 along c. Tunnelling isn't calculated again for the mean values without four-phonon scattering and with one isotope of each element, but is held at 0.70 W/(m K).", "By the fitted force constants, the lowest optical mode at Γ is 163 cm⁻¹, moving the atoms mostly along c, with 100% of its kinetic energy on O (100% on O2); and the lowest mode of the waves that double the cell, at M, is 103 cm⁻¹, moving the atoms mostly along c, with 57% of its kinetic energy on Na (28% on Na1 and 28% on Na2) and 43% on O (24% on O1 and 20% on O2). A mode can be low because its atoms are heavy, so these shares needn't show which atom is held most loosely.", "At 600 K its phonons are strongly damped. Heat then also shifts their frequencies, which is left out, and can change the value by a third or more.", "A separate calculation of its harmonic spectrum, by frozen waves, found no imaginary mode at its own wavevectors."]}, "run_times": {"this_property": ["Drawing of randomly displaced supercells: 1 s on 4 vCPUs (AMD EPYC).", "r²SCAN single point, 70 runs: from 7 s (36 atoms, 6 k-points) to 22 s (48 atoms, 2×2×2 k-mesh) on 4 vCPUs (AMD EPYC), summing to 16 min.", "r²SCAN single point, 24 runs (60 atoms): from 6 s to 12 s (both of those: 2×2×2 k-mesh) on 16 vCPUs (AMD EPYC), summing to 3.3 min.", "r²SCAN DFPT permittivity and Born charges with their ground state (12 atoms, 150 k-points, further k-points of its own for the field's response): 10 s on 16 vCPUs (AMD EPYC).", "phono3py and FourPhonon, phonon Boltzmann transport with three-phonon scattering and randomly sampled four-phonon processes, after a fit of force constants to given forces (12 atoms, 891 three-phonon q-points): 4.8 min on 16 vCPUs (AMD EPYC).", "Together these used 3.2 vCPU-hours."]}}